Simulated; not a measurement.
{"formula": "HfNb2Si", "space_group": "Cmcm", "property": "orbital make-up of the electronic states", "method": {"name": "r²SCAN, with Löwdin's projections of the states", "program": "our DFT code", "known_error": "In our tests on 61 crystals, our DFT code and VASP agreed within 0.05 eV on a centre and 1 point on a share nine times in ten, but another choice of orbitals often changes a share by 10 to 60% of itself, and typically moves a centre by 0.1 eV, or by 0.3 for an early metal's d and 0.7 for a metal's p."}, "notes": ["Our DFT code projects the states on free atoms' orbitals, made orthogonal by Löwdin's method, and our own script averages over energy, so counts and shares are approximate.", "A shell's centre is the mean energy of the middle 80% of its filled states, over all its element's atoms, and its marks are the means around their 10% and 90% points. Its count includes its share of the bonds, so a formally empty shell has one too.", "Energies are from the Fermi level, and states are counted down to −17 eV. A shell may have gaps between its marks, so its centre is a mean and needn't be a level. Weight in a distant band can pull a mark far out, and the centre too.", "Densities of states are of both spins, and are converged to about 5%, except beside narrow peaks and in dips. Those at the Fermi level are averaged over about 0.1 eV, so beside a steep edge they take in its tail.", "The rest of the states lies in shells that aren't named, such as most elements' outer s, or in no orbital, as between the atoms. Most metals' empty p shells aren't projected on, so their neighbours' counts and shares take in part of that weight.", "These states are calculated without spin–orbit coupling, which would split Hf 5d."], "values": {"filled_shells": {"Hf 5d": {"electrons_per_atom": 3.0, "centre_eV": -1.61, "lower_mark_eV": -4.7, "upper_mark_eV": -0.3}, "Nb 4d": {"electrons_per_atom": 4.3, "centre_eV": -1.78, "lower_mark_eV": -4.5, "upper_mark_eV": -0.4}, "Si 3p": {"electrons_per_atom": 2.9, "centre_eV": -3.09, "lower_mark_eV": -4.8, "upper_mark_eV": -1.0}}, "states_at_the_fermi_level_per_eV_per_atom": 0.77, "mean_states_per_eV_per_atom_in_ranges_from_the_fermi_level": {"−1.5 to 0 eV": 1.09, "−0.3 to 0 eV": 1.02, "0 to 0.3 eV": 0.64, "0 to 1.5 eV": 0.59}, "shares_at_the_fermi_level_percent": {"Nb 4d": 60, "Hf 5d": 25, "Si 3p": 6, "the rest": 9}, "states_at_the_fermi_level_per_eV_per_atom_of_its_element": {"Hf 5d": 0.77, "Nb 4d": 0.92, "Si 3p": 0.19}}, "structure": {"cell": {"a": 3.561, "b": 9.973, "c": 8.143}, "sites": [["Hf", "4c", 0, 0.0473, 0.25], ["Nb", "8f", 0, 0.3559, 0.0491], ["Si", "4c", 0, 0.7599, 0.25]], "relaxed_in": "r²SCAN", "starting_structure": "a calculated one from the Alexandria database"}, "ground_state": {"method": "r²SCAN", "program": "our DFT code", "energy_above_hull_meV_per_atom": 76, "magnetic_order": "none"}, "notes_on_the_results": {"notes": ["Within 1.5 eV of the Fermi level the density of states, per eV and atom and averaged over about 0.1 eV, is highest (1.60) at −0.80 eV. It stays above half of that from −2.23 to −0.03 eV, which reaches beyond those 1.5 eV. Within 1.5 eV of the Fermi level it is lowest (0.37) at +0.65 eV."]}, "run_times": {"this_property": ["Our DFT code, r²SCAN single point with density of states (8 atoms, 605 k-points, 3,200-point k-mesh for the density of states): 42 s on 16 vCPUs (AMD EPYC)."]}}